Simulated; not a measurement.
{"formula": "Ca2RuO4", "space_group": "Pbca", "property": "relaxed structure and formation energy", "method": {"name": "r²SCAN", "program": "dft", "known_error": "On oxides and halides in our tests, it missed measured formation enthalpies by 0.07 eV per atom and volumes by 1% on average. Its competing phases and elements may have used one too. Put on one zero, their energies agreed within 0.13 meV per atom in nine of ten, but about one magnetic run in fifty ended in another state."}, "notes": ["A learned potential took the relaxation's first steps, and DFT finished it. No distortion of lower symmetry was looked for, except any that an order of spins or orbitals brings, so the crystal may be unstable against one.", "The hull is built from a list of measured and predicted phases of these elements, in the same method. Most of those were relaxed by a learned potential and then loosely by DFT, which in a few left the potential's cell as it was.", "In our tests the cohesive energies of 22 transition metals missed by 0.4 eV per atom on average, and a compound carries its elements' errors in proportion.", "A label such as O1 counts that element's sites, in the structure's order.", "The formation energy is relative to fcc Ca, hcp Ru and O₂ molecules.", "The calculation leaves out spin–orbit coupling, which is strong on Ru, and can change or remove the moments, and with them the order and any gap.", "r²SCAN can choose the wrong magnetic order, or give one to a crystal that really has none."], "caution": "Some of these results are doubtful; see the notes after them.", "values": {"formation_energy_eV_per_atom": -2.381, "energy_above_hull_meV_per_atom": 21, "cohesive_energy_eV_per_atom": 5.5, "band_gap_eV": 0.56, "gap_is_direct": false, "least_direct_gap_eV": 0.6, "density_g_per_cm3": 4.56, "volume_Å3_per_atom": 12.74, "magnetic_order": "antiferromagnetic", "kind_of_order_is_decided_in_this_method": true, "net_moment_μB_per_formula_unit": 0.0, "dimensions_of_bonding": 3, "is_polar": false, "nearest_neighbours_Å": {"Ru–O": 1.96, "Ca–O": 2.28}, "neighbours": {"Ca": "6 O at 2.28 to 2.54 Å [1 more O at 3.13 Å]", "Ru": "6 O (2 at 1.96 and 4 at 2.04 Å) [RuO₆ octahedron]", "O1": "1 Ru at 1.96 Å and 3 Ca (1 at 2.30, 1 at 2.35 and 1 at 2.38 Å)", "O2": "2 Ru at 2.04 Å (148° apart) and 3 Ca (1 at 2.28, 1 at 2.41 and 1 at 2.54 Å)"}, "shortest_distances_of_other_pairs_Å": {"Ca–Ru": 3.01, "Ca–Ca": 3.5, "Ru–Ru": 3.92}, "lowest_mixture_of_other_formulas": [{"formula": "CaRuO3", "space_group": "Pnma", "share_of_atoms": 0.714, "formation_energy_eV_per_atom": -2.075, "structure_is_from": "the Materials Project"}, {"formula": "CaO", "space_group": "Fm-3m", "share_of_atoms": 0.286, "formation_energy_eV_per_atom": -3.219, "structure_is_from": "the Materials Project"}], "energy_above_that_mixture_meV_per_atom": 21}, "measured": ["Measured at an unlisted temperature: a = 5.395 Å, b = 5.600 Å and c = 11.765 Å (Physical Review B 63, 1744321, 2001; COD 1526044). The relaxed volume is 0.4% larger. In the measured cell, the relaxed fractional coordinates put every atom within 0.08 Å of its measured place.", "The measured magnetic order is antiferromagnetic, with no doubling of the cell, at 10 K, by resonant x-ray scattering, on a single crystal (Porter et al., arXiv:1807.00721, 2018).", "The measured ordered moment of its Ru atoms is 1.3 μB, by neutron diffraction, on a powder (quoted by Steffens et al., arXiv:cond-mat/0502332, 2005).", "The measured Néel temperature is 113 K, from the magnetic susceptibility, on a single crystal (Fukazawa and Maeno, arXiv:cond-mat/0008331, 2000).", "The measured Debye temperature is 400 K, from heat capacity below 25 K, on a single crystal (Fukazawa and Maeno, arXiv:cond-mat/0008331, 2000).", "The measured thermal conductivity of the lattice is 1.8 W/(m K), along c, at room temperature, by time-domain thermoreflectance, on a single crystal (Kawasaki et al., Journal of the Physical Society of Japan, 2021). In this crystal's measurements the axes have been renamed where needed, so that they should be the calculated cell's. The papers may name them otherwise.", "A real order can be non-collinear, or repeat over a longer distance than any of the few arrangements that are calculated.", "An ordered moment that is measured by neutrons includes the orbital part, and in an antiferromagnet is lowered by zero-point fluctuations of the spins, while a calculated one is the spin within a sphere.", "Measured: volume 12.69 Å³/atom (diffraction)."], "structure": {"cell": {"a": 5.355, "b": 5.73, "c": 11.631}, "sites": [["Ca", "8c", -0.0004, 0.0677, 0.3532], ["Ru", "4a", 0, 0, 0], ["O", "8c", 0.0754, 0.0247, 0.8357], ["O", "8c", 0.1897, 0.1965, 0.5295]], "relaxed_in": "r²SCAN", "before_relaxation": {"source": "a measured one from the Crystallography Open Database", "space_group": "Pbca", "cell": {"a": 5.395, "b": 5.6, "c": 11.765}, "sites": [["Ca", "8c", 0.0042, 0.0559, 0.3524], ["Ru", "4a", 0, 0, 0], ["O", "8c", 0.0673, 0.0218, 0.8355], ["O", "8c", 0.1961, 0.1982, 0.5264]]}}, "notes_on_the_results": {"notes": ["Through its 6 O, Ca shares a face with 1 Ru, edges with 1 Ca and 2 Ru, and corners with 10 Ca (Ca–O–Ca 102 to 154°) and 2 Ru. Through its 6 O, Ru shares faces with 2 Ca, edges with 4 Ca, and corners with 4 Ca and 4 Ru (Ru–O–Ru 148°).", "Another structure of this formula, one from the Materials Project in space group Cmce, lies 9 meV per atom above the crystal.", "The band gap is indirect, from a point near k = (0.02, 0.31, 0.46) to the zone-boundary point k = (0.5, 0, 0). The least direct gap lies at a point near k = (0.28, 0.06, 0.02). Here k is in the reciprocal axes of the conventional cell.", "Without a U, the gap in r²SCAN of a compound with moments on an open d shell can be several times too narrow."]}, "run_times": {"relaxation_and_ground_state": ["The learned potential PET-MAD, first guess at the structure, which DFT may not use (28 atoms): 17 s on 4 vCPUs (Intel Xeon).", "r²SCAN single point, 2 runs (28 atoms): 21 s (36 k-points, spin-polarised) and 24 s (72 k-points, light settings) on 4 vCPUs.", "r²SCAN single point, 31 runs (spin-polarised): from 10 s (28 atoms, 72 k-points, light settings) to 3.2 min (56 atoms, 160 k-points) on 16 vCPUs, summing to 22 min.", "r²SCAN relaxation, 2 runs (28 atoms, spin-polarised): 5 s (100 k-points, 8 steps) and 6 s (60 k-points, 10 steps) on one H100 GPU.", "r²SCAN relaxation, 2 runs (spin-polarised): 2.1 min (28 atoms, 100 k-points, 11 steps) and 3.0 min (56 atoms, 32 k-points, 8 steps) on 16 vCPUs (AMD EPYC).", "r²SCAN single point with band energies, 4 runs (28 atoms, 320 k-points, spin-polarised): from 57 s (bands at 17 k-points) to 87 s (bands at 117 k-points) on 16 vCPUs, summing to 5.0 min.", "Together these used 8.7 vCPU-hours and 12 s of an H100."]}}